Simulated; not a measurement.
{"formula": "Eu8(CN)(CN2)3I9", "space_group": "P3m1", "property": "Mössbauer parameters", "of": {"nucleus": "151Eu"}, "method": {"name": "r²SCAN+rVV10", "program": "dft", "known_error": "In our tests its isomer shifts missed 26 measured ones by 1.3 mm/s on average, of a range of 14."}, "notes": ["The parameters are for atoms at rest. Velocities are for the γ ray of 21.54 keV. The coupling is eQVzz, for the ground level's tabulated quadrupole moment Q of +903 mb (Stone, IAEA, INDC(NDS)-0833, 2021). A site's number counts its element's sites in the structure's order.", "The isomer shift is against EuF₃, from the density at the nucleus by a straight line that is fitted to the measured shifts of 26 sites. It spreads the shifts of Eu(II) about half as widely again as they are measured. For Eu(III) it has held only in oxides and a fluoride. Beside Cl and Br, r²SCAN left that ion partly divalent, and its shift 4 mm/s too low. We haven't compared this nucleus's calculated couplings with measured ones.", "Spin–orbit coupling is left out, which can move the gradients at and beside Eu and I. In our tests it moved some heavy elements' by next to nothing, and Bi's in Bi₂Se₃ by over half.", "The gradients are those of the magnetic state, whose order, uneven filling of the orbitals or slight distortion can give a site a gradient or an asymmetry that the structure's symmetry forbids.", "Where the asymmetry is near 1, the signs and Vzz's axis say little.", "The remaining notes are on the crystal's structure and ground state.", "r²SCAN can make the volume of a compound of divalent Eu 5% too small.", "r²SCAN puts europium's filled 4f states too high, so the real gap may be much wider than r²SCAN's.", "With spin–orbit coupling a gap in r²SCAN+rVV10 is usually too narrow, so it needn't be nearer the real one than the gap without.", "r²SCAN+rVV10 can choose the wrong magnetic order, or give one to a crystal that really has none."], "caution": "The crystal's structure or ground state is in some doubt; see the notes after the results.", "structure": {"cell": {"a": 10.502, "c": 7.726}, "sites": [["Eu", "1a", 0, 0, 0], ["Eu", "1b", "1/3", "2/3", 0.3137], ["Eu", "3d", 0.4678, 0.5322, 0.9165], ["Eu", "3d", 0.8693, 0.1307, 0.3998], ["C", "1a", 0, 0, 0.672], ["C", "3d", 0.1677, 0.8323, 0.1464], ["N", "1a", 0, 0, 0.5192], ["N", "3d", 0.1057, 0.8943, 0.2104], ["N", "3d", 0.2299, 0.7701, 0.0843], ["I", "3d", 0.2027, 0.7973, 0.6171], ["I", "3d", 0.5366, 0.4634, 0.3112], ["I", "3d", 0.8161, 0.1839, 0.8553]], "relaxed_in": "r²SCAN+rVV10", "starting_structure": "a calculated one from the Materials Project"}, "values": {"sites": {"Eu1": {"isomer_shift_mm_per_s": -11.3, "quadrupole_coupling_mm_per_s": -30.1, "Vzz_1e21_V_per_m2": -24.0, "asymmetry": 0, "Vzz_axis": "along c (towards a neighbouring C)"}, "Eu2": {"isomer_shift_mm_per_s": -13.0, "quadrupole_coupling_mm_per_s": -10.56, "Vzz_1e21_V_per_m2": -8.4, "asymmetry": 0, "Vzz_axis": "along c"}, "Eu3": {"isomer_shift_mm_per_s": -13.2, "quadrupole_coupling_mm_per_s": 12.27, "Vzz_1e21_V_per_m2": 9.76, "asymmetry": 0.12, "Vzz_axis": "at 86° to its shortest bond (to N)"}, "Eu4": {"isomer_shift_mm_per_s": -13.6, "quadrupole_coupling_mm_per_s": -12.75, "Vzz_1e21_V_per_m2": -10.1, "asymmetry": 0.94, "Vzz_axis": "at 29° to its shortest bond (to N)"}}, "mean_isomer_shift_mm_per_s": -13.1}, "ground_state": {"method": "r²SCAN+rVV10", "program": "dft", "energy_above_hull_meV_per_atom": 4, "magnetic_order": "ferromagnetic"}, "notes_on_the_results": {"notes": ["No hyperfine field is given, since in our tests at Eu and Gd its contact part was 3 to 8 times the whole measured field.", "The remaining notes are on the crystal's structure and ground state.", "The ground state's band edges weren't searched for again with spin–orbit coupling, so its gap with that may be too wide."]}, "run_times": {"this_property": ["r²SCAN+rVV10 single point with electric field gradients (28 atoms, 72 k-points, spin-polarised): 2.5 min on 16 vCPUs (AMD EPYC)."]}}